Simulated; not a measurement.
{"formula": "LiTbSe2", "space_group": "R-3m", "property": "point defect", "of": {"defect": "interstitial H"}, "method": {"name": "r²SCAN supercell at one k-point, searched from several starting structures in PBEsol, corrected for its size, and set against HSE06's band edges", "program": "VASP 6.6.1, with our DFT code for the band edges and the permittivity, and pydefect 0.10.1 for the correction", "known_error": "Hydrogen's levels were 0.07 eV from measured ones on average in eight semiconductors; formation energies were 0.5 eV off for Schottky and Frenkel pairs, nearly all in halides, and a like calculation of neutral oxygen vacancies was 0.8 eV off."}, "notes": ["Charges from +1 to −1 were calculated, in a supercell of 48 atoms whose images lie 10.7 Å apart. There, at one mean-value k-point, away from Γ, VASP relaxed ten defect structures with PBEsol, and then, with r²SCAN, the best at each charge that the defect held. A relaxation stops, often at its first step in the second functional, once it is predicted to gain under 4 meV more in the first or 8 meV in the second, and that gain is counted. One that runs out of steps may have up to 50 meV left. The size correction (after Kumagai and Oba) uses a static permittivity of 17 to 21 by axis.", "Aligned by the mean electrostatic potential, HSE06's valence-band top lies 0.28 eV below r²SCAN's, and its conduction-band bottom 0.09 eV above r²SCAN's, whose gap is 1.94 eV with the supercell's settings. The 4f electrons of Tb are held in the core, so any band edge, level or trapping that they would bring is left out. Unless it is said below, a deep level stays put while those edges move, so its depth changes by that edge's shift.", "H₂ is taken as no richer than at 1000 K and 1 bar, and all else is at 0 K.", "Only its likeliest places were calculated, so a lower one may have been missed. Only the nearest neighbours are listed, so longer bonds may be left out.", "The remaining notes are on the crystal's structure and ground state.", "Tb is calculated as trivalent, with its 4f electrons held in the core, so their moment and levels are left out. Its PAW file is pslibrary's, regenerated with an added f projector that was set by agreement with VASP.", "The gap in r²SCAN is typically 20 to 30% too narrow, by our tests."], "caution": "The crystal's structure or ground state is in some doubt; see the notes after the results.", "structure": {"cell": {"a": 4.074, "c": 19.484}, "sites": [["Li", "3a", 0, 0, 0], ["Tb", "3b", 0, 0, 0.5], ["Se", "6c", 0, 0, 0.2507]], "relaxed_in": "r²SCAN", "starting_structure": "a calculated one from the Materials Project"}, "values": {"host_band_gap_eV": 2.31, "stable_charges": [1, -1], "transition_levels": [{"charges": "+1/-1", "above_valence_band_eV": 1.38, "below_conduction_band_eV": 0.92}], "formation_energy_with_fermi_level_at_valence_band_top_eV": {"+1": 0.57, "0": 2.54, "-1": 3.33}, "formation_energy_with_fermi_level_in_mid_gap_eV": 1.72, "growth_for_these_energies": {"favours_the_defect": "most", "chemical_potentials_from_elements_at_0_K_eV": {"H": -0.71}, "in_equilibrium_with": ["H₂ gas at 1000 K and 1 bar"]}}, "ground_state": {"method": "r²SCAN", "program": "our DFT code", "energy_above_hull_meV_per_atom": 0, "magnetic_order_without_4f_moments": "none"}, "notes_on_the_results": {"notes": ["The level (+1/−1) takes more than one electron at once (negative U), and there the charge 0 lies 0.59 eV higher.", "At a charge of +1, it has 1 Se at 1.52 Å. At a charge of −1, it has 3 Tb at 2.21 Å, 1 Li at 2.52 Å and 1 Se at 2.62 Å.", "The remaining notes are on the crystal's structure and ground state.", "Learned potentials relaxed some other structures of this formula and put them higher, and DFT didn't calculate them, so one may still be lower."]}, "run_times": {"this_property": ["Our DFT code, r²SCAN single point (4 atoms, 108 k-points): 7 s on 4 vCPUs (AMD EPYC).", "Our DFT code, HSE06 single point with band energies (4 atoms, 108 k-points, bands at 1 k-point): 25 s on 16 vCPUs (AMD EPYC).", "Our DFT code, r²SCAN single point with band energies (4 atoms, 196 k-points, bands at 4 k-points): 8 s on 4 vCPUs (AMD EPYC).", "Our DFT code, r²SCAN DFPT Γ-point phonons, permittivity and Born charges with their ground state (4 atoms, 108 k-points, 864-point k-mesh for the field's response in a reduced basis, 1,176-point k-mesh for the sum of the electric susceptibility): 3.1 min on 4 vCPUs (Intel Xeon 6975P-C).", "Our DFT code, r²SCAN DFPT Γ-point phonons with their ground state (4 atoms, 392 k-points): 1.7 min on 4 vCPUs (Intel Xeon 6975P-C).", "pydefect, finite-size charge corrections, 10 runs: 2 to 4 s each on 4 vCPUs (Intel Xeon), summing to 23 s.", "Its runs, timed or not, include those on the perfect crystal, and any on an element, but not those behind its hull of competing phases."]}}